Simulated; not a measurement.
{"formula": "K5HCl4", "space_group": "R-3m", "property": "electric field gradients and quadrupole couplings", "method": {"name": "r²SCAN+rVV10", "program": "dft", "known_error": "In our tests on 74 crystals, 83 quadrupole couplings of various elements lay typically 10% from the measured ones, and within 25% four times in five, though small ones can be far off."}, "notes": ["The gradients are for atoms at rest. Vzz is the tensor's principal value of largest size. A coupling is the size of eQVzz/h, for the isotope's tabulated quadrupole moment Q (Stone, IAEA, INDC(NDS)-0833, 2021). A site's number counts its element's sites in the structure's order.", "Our tests had no ²H.", "The remaining notes are on the crystal's structure and ground state.", "The gap in r²SCAN+rVV10 is typically 20 to 30% too narrow, by our tests."], "structure": {"cell": {"a": 4.334, "c": 53.247}, "sites": [["K", "3a", 0, 0, 0], ["K", "6c", 0, 0, 0.1955], ["K", "6c", 0, 0, 0.4023], ["H", "3b", 0, 0, 0.5], ["Cl", "6c", 0, 0, 0.1034], ["Cl", "6c", 0, 0, 0.2989]], "relaxed_in": "r²SCAN+rVV10", "starting_structure": "a calculated one from the Alexandria database"}, "values": {"sites": {"K1": {"Vzz_1e21_V_per_m2": -0.31, "asymmetry": 0.0, "isotope": "39K", "quadrupole_coupling_size_MHz": 0.454, "highest_NQR_line_MHz": 0.227}, "K2": {"Vzz_1e21_V_per_m2": 0.48, "asymmetry": 0.0, "isotope": "39K", "quadrupole_coupling_size_MHz": 0.693, "highest_NQR_line_MHz": 0.347}, "K3": {"Vzz_1e21_V_per_m2": -0.32, "asymmetry": 0.0, "isotope": "39K", "quadrupole_coupling_size_MHz": 0.462, "highest_NQR_line_MHz": 0.231}, "H": {"Vzz_1e21_V_per_m2": -0.023, "asymmetry": 0.0, "isotope": "2H", "quadrupole_coupling_size_MHz": 0.0016, "highest_NQR_line_MHz": 0.0012}, "Cl1": {"Vzz_1e21_V_per_m2": 0.43, "asymmetry": 0.0, "Vzz_axis": "along c", "isotope": "35Cl", "quadrupole_coupling_size_MHz": 0.851, "highest_NQR_line_MHz": 0.425}, "Cl2": {"Vzz_1e21_V_per_m2": 0.32, "asymmetry": 0.0, "Vzz_axis": "along c", "isotope": "35Cl", "quadrupole_coupling_size_MHz": 0.64, "highest_NQR_line_MHz": 0.32}}}, "ground_state": {"method": "r²SCAN+rVV10", "program": "dft", "energy_above_hull_meV_per_atom": 8, "magnetic_order": "none"}, "notes_on_the_results": {"notes": ["By Löwdin's projections, Cl1's p orbital along the axis of Vzz holds 1.93 electrons, and the two across it 1.94 each on average; Cl2's p orbital along the axis of Vzz holds 1.93 electrons, and the two across it 1.94 each on average. These counts move charge from anions to cations, so they compare only between sites with like neighbours, and to about 0.03 electron. In our tests an imbalance of under 0.2 electron followed the gradient poorly."]}, "run_times": {"this_property": ["r²SCAN+rVV10 single point with electric field gradients (10 atoms, 169 k-points): 11 s on 4 vCPUs (AMD EPYC).", "r²SCAN+rVV10 single point (10 atoms, 169 k-points): 18 s on 4 vCPUs (Intel Xeon).", "Together these used 1.9 vCPU-minutes."]}}